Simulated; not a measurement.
{"formula": "RbKCeBr6", "space_group": "P-31c", "property": "orbital make-up of the electronic states", "method": {"name": "r²SCAN+rVV10, with Löwdin's projections of the states", "program": "our DFT code", "known_error": "In our tests on 61 crystals, our DFT code and VASP agreed within 0.05 eV on a centre and 1 point on a share nine times in ten, but another choice of orbitals often changes a share by 10 to 60% of itself, and typically moves a centre by 0.1 eV, or by 0.3 for an early metal's d and 0.7 for a metal's p."}, "notes": ["Our DFT code projects the states on free atoms' orbitals, made orthogonal by Löwdin's method, and our own script averages over energy, so counts and shares are approximate.", "A shell's centre is the mean energy of the middle 80% of its filled states, over all its element's atoms, and its marks are the means around their 10% and 90% points. Its count includes its share of the bonds, so a formally empty shell has one too.", "Energies are from the valence-band top, and states are counted down to −12 eV, or −17 for Rb 4p, K 3p, Ce 5d and Br 4p. A shell may have gaps between its marks, so its centre is a mean and needn't be a level. Weight in a distant band can pull a mark far out, and the centre too.", "The shares of the highest filled and the lowest empty state are means over any states that are degenerate with them. Those within 0.3 eV can differ, since a flatter band nearby can outweigh that state.", "The rest of the states lies in shells that aren't named, such as most elements' outer s, or in no orbital, as between the atoms. Most metals' empty p shells aren't projected on, so their neighbours' counts and shares take in part of that weight.", "The d shell of Ce is wide enough to take in part of the neighbours' states, so its weight in the filled states can be too high.", "These states are calculated without spin–orbit coupling, which would split Br 4p, Ce 4f and Rb 4p.", "The remaining notes are on the crystal's structure and ground state.", "r²SCAN leaves the 4f electron of trivalent Ce at the Fermi level, which can make an insulator a metal. A partly filled 4f shell has several states in r²SCAN, and a calculation can end in one that is up to 0.1 eV per atom above the lowest.", "The gap of a halide in r²SCAN+rVV10 is typically 25 to 35% too narrow, by our tests."], "caution": "The crystal's structure or ground state is in some doubt; see the notes after the results.", "values": {"filled_shells": {"Rb 4p": {"electrons_per_atom": 6.0, "centre_eV": -8.91, "lower_mark_eV": -8.9, "upper_mark_eV": -8.9}, "K 3p": {"electrons_per_atom": 6.0, "centre_eV": -11.6, "lower_mark_eV": -11.7, "upper_mark_eV": -11.6}, "Ce 5d": {"electrons_per_atom": 2.0, "centre_eV": null, "lower_mark_eV": null, "upper_mark_eV": -1.2}, "Ce 4f": {"electrons_per_atom": 1.0, "centre_eV": -0.63, "lower_mark_eV": -0.9, "upper_mark_eV": -0.3}, "Br 4p": {"electrons_per_atom": 5.4, "centre_eV": -0.94, "lower_mark_eV": -1.8, "upper_mark_eV": -0.2}}, "shares_within_0.3_eV_of_the_valence_band_top_percent": {"Br 4p": 97, "Ce 4f": 2, "the rest": 1}, "shares_within_0.3_eV_of_the_conduction_band_bottom_percent": {"Ce 4f": 96, "Br 4p": 3}, "shares_of_the_highest_filled_state_percent": {"Br 4p": 98, "Ce 4f": 2, "the rest": 1}, "shares_of_the_lowest_empty_state_percent": {"Ce 4f": 100}}, "structure": {"cell": {"a": 8.041, "c": 12.926}, "sites": [["Rb", "2b", 0, 0, 0], ["K", "2c", "1/3", "2/3", 0.25], ["Ce", "2d", "2/3", "1/3", 0.25], ["Br", "12i", 0.0443, 0.3888, 0.6262]], "relaxed_in": "r²SCAN+rVV10", "starting_structure": "a calculated one from the Alexandria database"}, "ground_state": {"method": "r²SCAN+rVV10", "program": "our DFT code", "energy_above_hull_meV_per_atom": 48, "magnetic_order": "none"}, "notes_on_the_results": {"notes": ["Part of Ce 5d lies far down, among the s bands, which pull its lower mark down to −13.2 eV, and can pull its centre too, which comes out at −2.80 eV, so neither is given as a value.", "The highest energy at which Rb 4p holds most of the states is −8.86 eV, and the next band begins 6.85 eV above that. The highest energy at which K 3p holds most of the states is −11.56 eV, and the next band begins 2.60 eV above that.", "The remaining notes are on the crystal's structure and ground state.", "Its Ce comes out tetravalent, with no moment, which is doubtful in a compound without N, O, F or Cl: in our tests Ce was trivalent in all 30 such compounds that had a gap and a measured structure, though most of their formulas ask for that. So the real crystal, if it exists, may have moments on Ce, and then a narrower gap or none, whatever the method's usual error."]}, "run_times": {"this_property": ["Our DFT code, r²SCAN+rVV10 single point with density of states (18 atoms, 48 k-points, 320-point k-mesh for the density of states): 50 s on 16 vCPUs (Intel Xeon)."]}}